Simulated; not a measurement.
{"formula": "YCd4O(BO3)3", "space_group": "Cm", "property": "the band gap as a Kohn–Sham gap plus an explicit derivative discontinuity", "method": {"name": "the GLLB-SC potential, starting from the crystal as relaxed in r²SCAN", "program": "GPAW 26.7.0", "run_in": "GLLB-SC", "in_general": "Kuisma and colleagues' potential (2010) models exact exchange, and jumps when an electron is added. It runs self-consistently on the ground state's structure, in any antiferromagnetic order, without spin–orbit coupling. Against measured gaps (Tran and Blaha's list, 2017), at measured cells, ours err by 0.35 eV without bias for 29 common s–p semiconductors. They average 0.8 eV too high for 19 wide-gap insulators, and 0.9 too low for four copper(I) compounds. GPAW gives the levels and the discontinuity, and our own scripts find the band edges. Any check in JDFTx uses pseudopotentials from an atomic solver of our own, since it can't read GPAW's files."}, "values": {"band_gap_in_GLLB-SC_in_eV": 4.17, "excess_of_the_least_direct_gap_over_the_band_gap_in_GLLB-SC_in_eV": 0.17}, "structure": {"cell": {"a": 7.924, "b": 15.726, "c": 3.491, "beta": 99.99}, "sites": [["Y", "2a", 0.0006, 0, -0.0041], ["Cd", "4b", 0.1401, 0.3882, 0.3351], ["Cd", "4b", 0.2615, 0.184, 0.6337], ["B", "2a", 0.3693, 0, 0.7062], ["B", "4b", 0.4513, 0.3039, 0.0868], ["O", "2a", 0.195, 0, 0.5832], ["O", "2a", 0.8236, 0, 0.4231], ["O", "4b", 0.0879, 0.1417, 0.0681], ["O", "4b", 0.2901, 0.324, 0.8919], ["O", "4b", 0.4556, 0.0763, 0.7671], ["O", "4b", 0.476, 0.2323, 0.3129]], "relaxed_in": "r²SCAN", "starting_structure": "a measured one from the Crystallography Open Database"}, "notes_on_the_results": {"notes": ["Band gap in GLLB-SC, by GPAW, on the structure that r²SCAN gave: 4.17 eV, indirect, from the zone-boundary point k = (0, 1, 0) to Γ. The least direct gap is 4.34 eV, at Γ. Here k is in the reciprocal axes of the conventional cell.", "The Kohn–Sham levels lie 2.97 eV apart, and the derivative discontinuity raises the empty ones by 1.20 eV.", "Band gap in r²SCAN itself, by our DFT code in the ground state: 2.66 eV, indirect, from the zone-boundary point k = (0, 1, 0) to Γ."]}, "run_times": {"this_calculation": ["GPAW, GLLB-SC ground state and band-edge search (18 atoms, 48 k-points): 3.4 min on 16 vCPUs (AMD EPYC)."]}}